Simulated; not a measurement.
{"formula": "Cu6RhF12", "space_group": "R-3", "property": "Bader charges", "method": {"name": "r²SCAN+U (U = 3 eV on Cu), with Bader's analysis of the density", "program": "our DFT code", "known_error": "In our tests on over 100 crystals, our DFT code's and VASP's mean charges of an element differed by 0.01 e in the median, and by about 0.3 e at most, in perchlorates, where our DFT code's match a calculation with all the electrons."}, "notes": ["Sites are numbered by element in the order of the structure's list, and are given only where an element's atoms differ by 0.05 e or more.", "A Bader charge is not an oxidation state: in a salt it's usually smaller, and in an alloy it also counts how the atoms share the space.", "Our own script averages the atoms' charges, and gives any maximum of the density on a bond between two like atoms of a non-metal or metalloid to those atoms.", "Electrons between the atoms, as in an electride, count as an atom's unless the density has a maximum there.", "The remaining notes are on the crystal's structure and ground state.", "r²SCAN+U can choose the wrong magnetic order, or give one to a crystal that really has none."], "caution": "The crystal's structure or ground state is in some doubt; see the notes after the results.", "values": {"mean_charges_e": {"Cu": 1.15, "Rh": 1.65, "F": -0.71}, "charges_of_unlike_sites_e": {"F1": -0.68, "F2": -0.74}, "mean_basin_volumes_Å3": {"Cu": 10.7, "Rh": 12.0, "F": 12.2}}, "structure": {"cell": {"a": 9.166, "c": 9.184}, "sites": [["Cu", "18f", 0.027, 0.2499, 0.6536], ["Rh", "3a", 0, 0, 0], ["F", "18f", -0.0011, 0.8183, 0.1187], ["F", "18f", 0.0098, 0.2069, 0.3782]], "relaxed_in": "r²SCAN+U (U = 3 eV on Cu)", "starting_structure": "a calculated one from the Alexandria database"}, "ground_state": {"method": "r²SCAN+U", "program": "our DFT code", "energy_above_hull_meV_per_atom": 138, "magnetic_order": "ferromagnetic"}, "notes_on_the_results": {"notes": ["The remaining notes are on the crystal's structure and ground state.", "The crystal comes out as a metal with its U, which suits insulators: a U favours moments, and an order of charges or orbitals that would open a gap can be missed."]}, "run_times": {"this_property": ["Our DFT code, r²SCAN+U single point with Bader charges (19 atoms, 8×8×8 k-mesh, spin-polarised): 77 s on 16 vCPUs (AMD EPYC)."]}}